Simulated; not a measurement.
{"material": "amorphous SiO₂/largely crystalline HfO₂ with an oxide layer of 75% Sc and 25% Mo", "family": "dipole layers between amorphous silica and largely crystalline hafnia", "design": {"dopant": "Sc", "codopant": "Mo", "share": 25}, "added_cations_1e14_per_cm2": {"Mo": 1.81, "Sc": 5.44}, "method": "Learned potentials made this structure. NEP89 quenched the two films, and PET-MAD relaxed them, and then, with every mass set to 25 u, melted the middle of the stack at 5000 K, held it at 3200 K for 4.5 ps, cooled it to 1400 K in 9 ps and then to 100 K, and relaxed it. r²SCAN at 500 eV (PAW, Γ point, dipole correction) then relaxed it for up to 12 steps, towards 0.12 eV/Å. Atoms tagged 0 stayed where the potentials put them, and those tagged 2 moved as one body. The undoped stacks' and crystalline oxides' values were calculated beforehand in the DFT code, with the same PAW files. A threshold shift is the vacuum step of a blank, which is the same stack with a layer of HfO₂, less this stack's.", "check_against_measurements": "This method missed its check: for six elements, differences between mean shifts were 0.32 V off, where 0.25 was allowed and predicting no change gives 0.44. That supports a large change's direction, and not its size. The other quantities are unchecked. No measured shift was compared for Mo. Measured with Sc alone, in other stacks: −0.05 V for a whole film of its oxide, with fixed charge taken out (Adachi et al., ECS Transactions 11(4), 157, 2007).", "limits": "There is no silicon channel, gate metal or fixed charge, and the layer was put at the interface by hand. The potentials have no explicit long-range electrostatics. PET-MAD's energies favour large dipoles more than r²SCAN's do, so it probably exaggerates differences between layers. The slab's free faces can set its gap. The melt's height is fixed by an assumed volume for each oxide, which the added thickness mostly repeats.", "note": "This is one small glass. Its step scatters from glass to glass by 0.6 to 1.2 V, depending on the layer, so only the mean of many is a prediction. A state's shares are as the DFT code divides it among the atoms, and another division would give other shares.", "zero_of_the_shifts": "The blank only adds HfO₂ to HfO₂, which should shift nothing, yet its vacuum step lies 0.26 ± 0.05 V from that of the stack with no layer, for an unknown cause. So the zero of these shifts is unsure by about that much, and those from the blank were mostly more negative than the measured ones. This layer's mean shift is negative from the blank and positive from the stack with no layer, so the calculation doesn't show which way it moves a threshold.", "threshold_shift_of_all_cells_V": {"mean": -0.052, "standard_error": 0.078, "cells": 125, "mean_from_the_stack_with_no_layer": 0.204}, "r2SCAN": {"vacuum_step_hafnia_less_silica_eV": -1.409, "slab_gap_eV": 2.586, "highest_filled_state_shares": {"O": 0.95, "Si": 0.0, "Hf": 0.05, "Mo": 0.0, "Sc": 0.0}, "lowest_empty_state_shares": {"O": 0.34, "Si": 0.0, "Hf": 0.03, "Mo": 0.59, "Sc": 0.03}, "threshold_shift_V": 0.133, "largest_force_left_eV_per_angstrom": 0.109, "dopants": {"Mo": {"effective_coordination_number": 4.79, "oxygen_bond_angstrom": 1.842, "share_of_its_oxygens_on_Si": 0.0, "share_of_its_oxygens_on_Hf": 0.6}, "Sc": {"effective_coordination_number": 4.85, "oxygen_bond_angstrom": 2.07, "share_of_its_oxygens_on_Si": 0.57, "share_of_its_oxygens_on_Hf": 0.39}}, "Si_O_Si_bridges": 40, "oxygens_on_one_Si": 16, "O_O_bonds": 0}, "structure_from_the_learned_potentials": {"cell_angstrom": [10.5, 10.5, 29.0], "elements": "O O O O O O Si O Si Si Si O O O O O Si Si Si O O O O O O Si Si Si O O O Si O O O O Si O O O O Si O O O O Si Si O O Si Si O O Si O O O O O Si Si Si Si O O O Si O O O Si O O Hf O O Hf Hf Hf O O O Hf O O O O Hf O O O Hf O O Hf O O O O Hf O Hf O O Hf O O O O O O Hf Hf Hf O Hf Hf O O O Hf Hf O Hf O O O Hf O Hf O O O O O O O O Hf Hf O O Hf O O O O Mo Sc O O Sc Mo O O Sc O O Sc Sc O O Sc O O O", "tags": "01000110010010111010110110011101111010000110111101110000110000011010101022221112112112212212212122211122122221112211111112221112121121212122221111111111111111111111111", "positions_angstrom": [[2.609, 7.785, 8.097], [5.95, 6.544, 11.514], [5.663, 5.964, 8.314], [4.306, 8.141, 6.149], [8.296, 1.01, 5.986], [8.379, 7.136, 12.174], [9.217, 3.994, 11.396], [8.242, 5.737, 7.309], [5.286, 4.387, 8.248], [2.211, 8.228, 11.531], [10.488, 8.053, 6.263], [6.395, 3.799, 7.239], [3.594, 2.738, 11.476], [2.153, 3.563, 5.529], [5.324, 3.764, 9.742], [1.527, 10.017, 8.65], [2.66, 4.029, 11.534], [8.825, 5.439, 5.823], [1.306, 8.426, 8.762], [3.838, 4.085, 7.586], [4.487, 1.269, 9.611], [3.66, 5.263, 11.967], [0.274, 1.742, 5.819], [9.459, 2.663, 12.334], [1.792, 1.503, 17.045], [6.728, 1.001, 6.316], [0.624, 3.317, 6.063], [9.178, 3.468, 16.844], [7.742, 6.852, 9.613], [10.324, 0.195, 10.623], [6.477, 1.127, 7.944], [5.619, 0.296, 9.018], [1.123, 8.136, 10.334], [6.113, 1.912, 11.554], [6.501, 1.623, 16.963], [6.797, 8.0, 7.333], [0.769, 3.494, 9.217], [1.538, 8.068, 5.745], [9.853, 0.628, 8.013], [2.889, 5.972, 6.074], [6.051, 10.086, 5.892], [4.442, 6.702, 11.904], [1.248, 1.975, 9.384], [4.785, 4.361, 5.169], [6.952, 1.312, 14.508], [1.856, 4.33, 10.155], [4.911, 2.457, 10.608], [0.447, 0.584, 9.21], [9.567, 6.902, 5.525], [9.829, 3.779, 9.904], [6.559, 0.343, 11.731], [7.496, 6.307, 11.122], [9.976, 4.324, 5.493], [4.895, 9.647, 8.214], [7.15, 6.618, 8.126], [6.222, 2.207, 5.332], [2.593, 9.521, 12.38], [7.996, 0.079, 12.418], [7.487, 4.775, 5.06], [0.604, 3.731, 7.617], [3.409, 4.463, 6.052], [5.507, 8.925, 6.895], [6.265, 3.812, 5.618], [6.668, 2.456, 15.599], [6.518, 10.214, 10.233], [0.049, 7.833, 7.915], [10.006, 5.07, 12.326], [2.859, 7.511, 6.514], [7.758, 4.686, 11.183], [9.984, 9.557, 5.914], [5.605, 10.023, 12.78], [9.77, 0.587, 6.406], [8.761, 3.676, 21.926], [1.768, 8.927, 21.933], [7.011, 10.34, 22.411], [3.511, 1.281, 23.94], [10.428, 4.889, 20.357], [9.888, 8.648, 17.341], [1.655, 0.912, 19.208], [5.263, 2.428, 23.514], [1.531, 7.113, 12.555], [8.067, 3.385, 15.671], [3.516, 8.972, 23.891], [8.283, 8.456, 19.834], [5.265, 0.943, 19.201], [1.764, 6.205, 22.123], [7.014, 6.531, 23.936], [9.386, 4.786, 17.788], [7.013, 5.09, 22.41], [1.764, 3.677, 21.929], [8.188, 8.758, 15.775], [5.266, 3.674, 21.927], [3.512, 10.34, 22.415], [8.759, 9.977, 18.517], [8.763, 8.925, 21.93], [0.975, 5.385, 16.621], [0.014, 6.531, 23.938], [5.262, 0.953, 22.126], [7.013, 1.282, 23.936], [3.692, 7.683, 19.686], [10.097, 7.102, 13.168], [0.727, 1.514, 14.136], [8.762, 2.428, 23.511], [3.514, 3.722, 23.885], [0.5, 7.252, 16.596], [1.765, 7.676, 23.516], [1.763, 0.954, 22.125], [0.012, 1.282, 23.938], [3.515, 6.529, 23.936], [1.943, 5.137, 18.265], [5.476, 3.513, 15.393], [3.676, 4.884, 20.37], [0.013, 10.342, 22.414], [3.513, 5.09, 22.41], [5.088, 9.337, 19.694], [7.033, 10.077, 20.326], [5.197, 6.104, 19.55], [1.747, 3.999, 19.831], [2.717, 10.118, 15.131], [1.42, 9.543, 18.144], [5.336, 6.722, 17.675], [5.264, 7.677, 23.512], [1.763, 2.428, 23.514], [0.012, 8.973, 23.889], [1.676, 8.508, 19.833], [0.496, 5.71, 14.502], [6.441, 7.644, 20.017], [8.763, 0.952, 22.123], [8.727, 3.892, 19.701], [5.261, 8.925, 21.927], [5.071, 2.858, 19.84], [7.184, 2.464, 19.938], [5.264, 6.202, 22.121], [0.471, 2.48, 19.475], [7.011, 8.973, 23.886], [3.072, 2.379, 19.657], [7.013, 3.724, 23.888], [3.184, 10.154, 20.205], [0.01, 3.724, 23.885], [0.013, 5.092, 22.411], [8.764, 7.677, 23.514], [8.764, 6.204, 22.124], [10.258, 7.842, 19.374], [7.299, 0.942, 18.601], [2.922, 5.35, 15.721], [8.814, 2.403, 18.022], [1.86, 3.953, 12.946], [8.085, 7.558, 17.865], [6.621, 7.9, 16.576], [7.236, 9.937, 14.307], [10.093, 9.05, 13.356], [6.457, 6.401, 15.635], [4.057, 9.27, 13.773], [1.332, 0.612, 15.597], [5.946, 9.209, 17.857], [7.088, 5.056, 20.22], [0.062, 3.655, 13.813], [3.611, 7.639, 10.897], [0.443, 10.249, 20.356], [2.5, 5.765, 13.842], [9.973, 0.381, 12.478], [5.694, 8.935, 15.242], [0.076, 3.53, 15.962], [4.899, 5.031, 16.47], [5.183, 4.212, 18.376], [4.12, 7.218, 13.433], [10.399, 10.202, 16.026]]}, "structure_after_r2SCAN": {"cell_angstrom": [10.5, 10.5, 29.0], "elements": "O O O O O O Si O Si Si Si O O O O O Si Si Si O O O O O O Si Si Si O O O Si O O O O Si O O O O Si O O O O Si Si O O Si Si O O Si O O O O O Si Si Si Si O O O Si O O O Si O O Hf O O Hf Hf Hf O O O Hf O O O O Hf O O O Hf O O Hf O O O O Hf O Hf O O Hf O O O O O O Hf Hf Hf O Hf Hf O O O Hf Hf O Hf O O O Hf O Hf O O O O O O O O Hf Hf O O Hf O O O O Mo Sc O O Sc Mo O O Sc O O Sc Sc O O Sc O O O", "tags": "01000110010010111010110110011101111010000110111101110000110000011010101022221112112112212212212122211122122221112211111112221112121121212122221111111111111111111111111", "positions_angstrom": [[2.609, 7.785, 8.097], [5.879, 6.59, 11.512], [5.663, 5.964, 8.314], [4.306, 8.141, 6.149], [8.296, 1.01, 5.986], [8.288, 7.207, 12.168], [9.159, 4.069, 11.351], [8.242, 5.737, 7.309], [5.286, 4.387, 8.248], [2.148, 8.29, 11.514], [10.488, 8.053, 6.263], [6.395, 3.799, 7.239], [3.531, 2.797, 11.474], [2.153, 3.563, 5.529], [5.286, 3.794, 9.743], [1.508, 10.021, 8.717], [2.605, 4.096, 11.562], [8.825, 5.439, 5.823], [1.3, 8.425, 8.762], [3.838, 4.085, 7.586], [4.45, 1.294, 9.592], [3.594, 5.342, 11.971], [0.274, 1.742, 5.819], [9.361, 2.775, 12.342], [1.536, 1.812, 16.998], [6.728, 1.001, 6.316], [0.624, 3.317, 6.063], [8.704, 3.87, 16.83], [7.72, 6.89, 9.611], [10.197, 0.222, 10.626], [6.477, 1.127, 7.944], [5.598, 0.314, 9.024], [1.069, 8.103, 10.321], [6.062, 1.983, 11.522], [6.013, 2.009, 16.898], [6.797, 8.0, 7.333], [0.731, 3.505, 9.225], [1.538, 8.068, 5.745], [9.853, 0.628, 8.013], [2.889, 5.972, 6.074], [6.051, 10.086, 5.892], [4.38, 6.78, 11.929], [1.195, 1.983, 9.426], [4.785, 4.361, 5.169], [6.446, 1.789, 14.425], [1.794, 4.357, 10.174], [4.842, 2.495, 10.595], [0.403, 0.587, 9.243], [9.567, 6.902, 5.525], [9.771, 3.79, 9.872], [6.46, 0.418, 11.76], [7.424, 6.364, 11.117], [9.976, 4.324, 5.493], [4.895, 9.647, 8.214], [7.15, 6.618, 8.126], [6.222, 2.207, 5.332], [2.462, 9.623, 12.322], [7.838, 0.222, 12.59], [7.487, 4.775, 5.06], [0.604, 3.731, 7.617], [3.409, 4.463, 6.052], [5.507, 8.925, 6.895], [6.265, 3.812, 5.618], [6.178, 2.899, 15.558], [6.474, 10.255, 10.276], [0.049, 7.833, 7.915], [9.985, 5.162, 12.226], [2.859, 7.511, 6.514], [7.695, 4.749, 11.164], [9.984, 9.557, 5.914], [5.422, 10.181, 12.792], [9.77, 0.587, 6.406], [8.223, 4.21, 21.93], [1.23, 9.461, 21.937], [6.473, 10.875, 22.415], [2.973, 1.815, 23.944], [9.889, 5.355, 20.359], [9.445, 9.094, 17.358], [1.197, 1.404, 19.165], [4.725, 2.962, 23.518], [1.493, 7.188, 12.556], [7.574, 3.807, 15.681], [2.978, 9.506, 23.895], [7.78, 8.968, 19.854], [4.751, 1.436, 19.182], [1.226, 6.739, 22.127], [6.476, 7.066, 23.94], [8.887, 5.206, 17.754], [6.474, 5.625, 22.414], [1.225, 4.212, 21.933], [7.757, 9.296, 15.914], [4.728, 4.208, 21.931], [2.974, 10.874, 22.419], [8.261, 10.435, 18.509], [8.224, 9.459, 21.934], [0.512, 5.78, 16.574], [-0.524, 7.066, 23.942], [4.723, 1.488, 22.13], [6.475, 1.816, 23.94], [3.183, 8.206, 19.716], [10.026, 7.225, 13.094], [0.612, 1.723, 14.128], [8.224, 2.963, 23.515], [2.976, 4.257, 23.889], [-0.18, 7.579, 16.482], [1.227, 8.21, 23.52], [1.225, 1.489, 22.129], [-0.526, 1.817, 23.942], [2.977, 7.064, 23.94], [1.404, 5.653, 18.269], [4.987, 3.971, 15.393], [3.128, 5.427, 20.378], [-0.525, 10.876, 22.418], [2.975, 5.625, 22.414], [4.577, 9.849, 19.716], [6.522, 10.596, 20.336], [4.666, 6.621, 19.578], [1.223, 4.501, 19.822], [2.442, 10.253, 15.148], [0.932, 9.959, 18.127], [4.788, 7.244, 17.708], [4.726, 8.211, 23.516], [1.225, 2.962, 23.518], [-0.526, 9.507, 23.893], [1.168, 9.008, 19.869], [0.336, 5.867, 14.44], [5.926, 8.156, 20.051], [8.225, 1.486, 22.127], [8.178, 4.412, 19.674], [4.723, 9.46, 21.931], [4.567, 3.334, 19.87], [6.664, 2.959, 19.923], [4.726, 6.737, 22.125], [0.03, 2.975, 19.334], [6.472, 9.508, 23.89], [2.573, 2.883, 19.709], [6.475, 4.259, 23.892], [2.67, 10.668, 20.218], [-0.528, 4.258, 23.889], [-0.525, 5.626, 22.415], [8.226, 8.211, 23.518], [8.226, 6.738, 22.128], [9.769, 8.333, 19.428], [6.796, 1.41, 18.58], [2.558, 5.765, 15.812], [8.295, 2.84, 18.028], [1.795, 4.047, 12.976], [7.63, 7.975, 17.943], [6.204, 8.333, 16.694], [6.828, 10.412, 14.454], [10.102, 9.154, 13.293], [6.132, 6.785, 15.826], [3.846, 9.416, 13.772], [1.106, 0.811, 15.609], [5.515, 9.684, 17.912], [6.568, 5.576, 20.222], [-0.061, 3.812, 13.789], [3.57, 7.728, 10.914], [-0.044, 10.785, 20.328], [2.411, 5.873, 13.86], [9.85, 0.461, 12.484], [5.308, 9.296, 15.294], [-0.379, 3.875, 15.971], [4.496, 5.491, 16.538], [4.693, 4.702, 18.422], [4.039, 7.326, 13.446], [10.077, 10.514, 15.945]]}, "run_times": ["melt and quench of 2 cells with the learned potential PET-MAD, 64 runs (167 atoms): 2,486 to 5,265 s each on 4 vCPUs (AMD EPYC, Intel Xeon).", "r²SCAN relaxation, 127 runs (167 atoms): 100 to 968 s each on 16 vCPUs (AMD EPYC, Intel Xeon).", "HSE06 single point, 4 runs (167 atoms): 435 to 449 s each on 16 vCPUs (AMD EPYC)."]}